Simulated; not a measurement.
{"formula": "BiPdSbO6", "space_group": "P-31c", "property": "relaxed structure and formation energy", "method": {"name": "r²SCAN", "program": "dft", "known_error": "On oxides and halides in our tests, it missed measured formation enthalpies by 0.07 eV per atom and volumes by 1% on average. Its competing phases and elements may have used any of our builds. Put on one zero, their energies agreed within 0.13 meV per atom in nine of ten, but about one magnetic run in fifty ended in another state."}, "notes": ["A learned potential took the relaxation's first steps, and DFT finished it. No distortion of lower symmetry was looked for, except any that an order of spins or orbitals brings, so the crystal may be unstable against one.", "The values with spin–orbit coupling rest on a further run, with no atom moved. All the others leave it out. In our tests on four compounds of Pb, formation energies lay 0.12 eV per atom below measured enthalpies on average without the coupling, and 0.03 below with it.", "The hull is built from a list of measured and predicted phases of these elements, in the same method. Most of those were relaxed by a learned potential and then loosely by DFT, which in a few left the potential's cell as it was.", "In our tests the cohesive energies of 22 transition metals missed by 0.4 eV per atom on average, and a compound carries its elements' errors in proportion.", "Without spin–orbit coupling, which lowers free atoms of Tl, Pb, Bi and Po, the cohesive energy is too high.", "Our list of phases has no other structure of this formula, so none was compared.", "In our tests on compounds of Rh, Ir, Pd, Pt or Au with oxygen or a halogen, the gap in r²SCAN was typically 30 to 50% narrower than HSE06's, which may itself be too wide."], "structure": {"cell": {"a": 5.239, "c": 9.979}, "sites": [["Bi", "2b", 0, 0, 0], ["Pd", "2c", "1/3", "2/3", 0.25], ["Sb", "2d", "2/3", "1/3", 0.25], ["O", "12i", 0.0008, 0.3648, 0.6404]], "relaxed_in": "r²SCAN", "before_relaxation": {"source": "a calculated one from the Alexandria database", "space_group": "P-31c", "cell": {"a": 5.308, "c": 10.04}, "sites": [["Bi", "2b", 0, 0, 0], ["Pd", "2c", "1/3", "2/3", 0.25], ["Sb", "2d", "2/3", "1/3", 0.25], ["O", "12i", 0.0015, 0.3653, 0.6391]]}}, "values": {"formation_energy_eV_per_atom": -1.162, "energy_above_hull_meV_per_atom": 0, "cohesive_energy_eV_per_atom": 4.05, "band_gap_eV": 1.51, "gap_is_direct": false, "least_direct_gap_eV": 1.54, "density_g_per_cm3": 7.46, "volume_Å3_per_atom": 13.18, "magnetic_order": "none", "formation_energy_with_spin_orbit_eV_per_atom": -1.099, "band_gap_with_spin_orbit_eV": 1.42, "least_direct_gap_with_spin_orbit_eV": 1.42, "dimensions_of_bonding": 3, "is_polar": false, "nearest_neighbours_Å": {"Sb–O": 1.99, "Pd–O": 2.0, "Bi–O": 2.37}, "neighbours": {"Bi": "6 O at 2.37 Å [BiO₆ octahedron]", "Pd": "6 O at 2.00 Å [PdO₆ octahedron, angles 81 to 93°]", "Sb": "6 O at 1.99 Å [SbO₆ octahedron, angles 82 to 93°]", "O": "1 Sb at 1.99 Å, 1 Pd at 2.00 Å (Sb–O–Pd 98°) and 1 Bi at 2.37 Å"}, "shortest_distances_of_other_pairs_Å": {"Pd–Sb": 3.02, "Bi–Pd": 3.92, "Bi–Sb": 3.92}, "lowest_mixture_of_other_formulas": [{"formula": "BiSbO4", "space_group": "C2/c", "share_of_atoms": 0.667, "formation_energy_eV_per_atom": -1.516, "structure_is_from": "the Materials Project"}, {"formula": "PdO2", "space_group": "Pnnm", "share_of_atoms": 0.333, "formation_energy_eV_per_atom": -0.449, "structure_is_by_analogy": true}], "energy_above_that_mixture_meV_per_atom": -2}, "notes_on_the_results": {"notes": ["Through its 6 O, Bi shares corners with 6 Pd and 6 Sb. Through its 6 O, Pd shares edges with 3 Sb, and corners with 6 Bi. Through its 6 O, Sb shares edges with 3 Pd, and corners with 6 Bi.", "The formation energy is relative to rhombohedral Bi, fcc Pd (ferromagnetic in r²SCAN, unlike the real metal; the moments lower that metal by about 10 meV per Pd atom), rhombohedral Sb and O₂ molecules.", "The relaxed crystal is itself among the listed phases, one from Alexandria.", "No moments survive from a start with parallel spins.", "The band gap is indirect, from Γ to a point near k = (0.25, 0.25, 0.2). The least direct gap lies at M. Here k is in the reciprocal axes of the conventional cell."]}, "run_times": {"relaxation_and_ground_state": ["The learned potential PET-MAD, first guess at the structure, which DFT may not use (18 atoms): 15 s on 4 vCPUs (AMD EPYC).", "r²SCAN single point, 3 runs (18 atoms): from 9 s (32 k-points) to 19 s (196 k-points) on 4 vCPUs (AMD EPYC), summing to 42 s.", "r²SCAN relaxation (18 atoms, 48 k-points, 5 steps): 18 s on 4 vCPUs (AMD EPYC).", "r²SCAN single point with band energies (18 atoms, 48 k-points, bands at 52 k-points): 10 s on 16 vCPUs (AMD EPYC).", "r²SCAN single point with band energies (18 atoms, 48 k-points, bands at 34 k-points): 17 s on 4 vCPUs (AMD EPYC).", "r²SCAN+SOC single point with band energies (18 atoms, 32 k-points, bands at 9 k-points): 12 s on 16 vCPUs (AMD EPYC).", "Together these used 12 vCPU-minutes."]}}